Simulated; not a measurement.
{"formula": "PrNiGe3", "space_group": "Cmmm", "property": "electron–phonon coupling and superconductivity", "method": {"name": "Harmonic phonons and their coupling to the electrons by linear response in r²SCAN, without spin–orbit coupling, and then the isotropic Eliashberg equations, with an assumed μ* of 0.13, the conventional value (arXiv:cond-mat/9604124), which we take at the phonons' root mean square energy", "program": "our DFT code", "known_error": "In our tests on 39 superconductors it gave 0.3 to 5.5 times the measured transition temperature, and typically 1.3 times, on 20 its λ was typically 1.5 times the value inferred from experiment, and a few metals that hardly superconduct, or don't, got transitions of up to 12 K, but no crystal in those tests has 4f moments."}, "notes": ["The mesh of phonons stands for a supercell 12 Å wide. The electrons' smearing of 0.4 eV, with which the phonons were calculated, can hide a weak charge-density wave. For the sums over the Fermi surface, the phonons and their coupling were interpolated onto a much denser mesh.", "The 4f moments of Pr, which would break the pairs and could remove any transition, are left out.", "Our own script gets the gap at 0 K, which is Δ and not 2Δ, from the isotropic transition by Mitrović's fit, the coherence length from that gap, and the penetration depth from λ and the plasma energy, as means over directions for a crystal without defects.", "The remaining notes are on the crystal's structure and ground state.", "Pr is calculated as trivalent, with its 4f electrons held in the core, so their moment and levels are left out. Its PAW file is pslibrary's, regenerated with an added f projector that was set by agreement with VASP."], "caution": "Some of these results are doubtful; see the notes after them.", "structure": {"cell": {"a": 4.147, "b": 21.775, "c": 4.191}, "sites": [["Pr", "4i", 0, 0.1682, 0], ["Ni", "4j", 0, 0.3923, 0.5], ["Ge", "4i", 0, 0.4435, 0], ["Ge", "4j", 0, 0.0566, 0.5], ["Ge", "4j", 0, 0.2843, 0.5]], "relaxed_in": "r²SCAN", "starting_structure": "a calculated one from the Materials Project"}, "values": {"electron_phonon_coupling_lambda": 0.43, "lambda_by_the_element_that_moves": {"Pr": 0.1, "Ni": 0.06, "Ge": 0.27}, "three_lowest_branches_share_of_lambda_percent": 25, "most_strongly_coupled_share_of_the_zone_that_gives_half_of_lambda_percent": 36, "superconducting_temperature_without_4f_moments_K": 0.42, "superconducting_temperature_at_other_mu_star_without_4f_moments_K": {"0.10": 0.86, "0.16": 0.16}, "superconducting_temperature_anisotropic_without_4f_moments_K": 0.75, "superconducting_temperature_by_mcmillans_formula_without_4f_moments_K": 0.47, "superconducting_temperature_by_allen_and_dynes_formula_without_4f_moments_K": 0.48, "superconducting_gap_without_4f_moments_meV": 0.063, "london_penetration_depth_without_4f_moments_nm": 60, "coherence_length_without_4f_moments_nm": 1500, "sommerfeld_coefficient_with_phonon_enhancement_mJ_per_K2_per_mol_of_formula_units": 4.3, "states_of_both_spins_at_fermi_level_per_eV_per_atom": 0.26, "plasma_energy_eV": 3.9, "root_mean_square_fermi_speed_1e6_m_per_s": 0.66, "coupling_weighted_logarithmic_mean_phonon_energy_meV": 13, "coupling_weighted_root_mean_square_phonon_energy_meV": 15, "lambda_times_mean_square_phonon_energy_meV2": 99, "phonon_energy_below_which_half_of_lambda_lies_meV": 12, "highest_phonon_energy_meV": 36}, "ground_state": {"method": "r²SCAN", "program": "our DFT code", "energy_above_hull_meV_per_atom": 7, "magnetic_order_without_4f_moments": "none"}, "notes_on_the_results": {"notes": ["The anisotropic transition temperature is from equations that let the gap vary over the Fermi surface, and follow the density of states away from the Fermi level. At a quarter of that temperature, the middle 90% of the states at the Fermi level have gaps of 0.030 to 0.146 meV, a spread of 128% of their mean. With a transition under 1 K, that spread is unsure, and isn't among the values.", "With an eighth of the points on the mesh for the Fermi surface, λ comes out 2% lower, and the transition within 0.1 K. The full mesh's density of states is within 3% of the converged one. The phonons' own mesh wasn't refined. The phonons were calculated directly at none of the wavevectors that would double the primitive cell, so an instability there could be missed.", "A run warned that the anisotropic equations gave gaps of both signs. An assumed μ* can then stand for too little repulsion, so their transition temperature may be too high.", "The remaining notes are on the crystal's structure and ground state.", "Learned potentials relaxed some other structures of this formula and put them higher, and DFT didn't calculate them, so one may still be lower."]}, "run_times": {"this_property": ["Our DFT code, r²SCAN single point, 2 runs (10 atoms): 12 s (60 k-points) and 37 s (480 k-points) on 4 vCPUs (Intel Xeon).", "Our DFT code, r²SCAN relaxation (10 atoms, 243 k-points, 3 steps): 5 s on 16 vCPUs (AMD EPYC).", "Our DFT code, r²SCAN DFPT electron–phonon coupling with its ground state, Boltzmann resistivity and Eliashberg equations (10 atoms, 243 k-points, 9-point q-mesh, 4,608-point fine k- and q-mesh): 33 min on 60 vCPUs (AMD EPYC).", "Together these used 33 vCPU-hours."]}}